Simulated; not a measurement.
{"formula": "Cu2MnGaTe4", "space_group": "I-42m", "property": "electric field gradients and quadrupole couplings", "method": {"name": "r²SCAN+rVV10", "program": "dft", "known_error": "In our tests on 74 crystals, none a known magnet or with a U, 83 quadrupole couplings lay typically 10% from the measured ones, but small ones can be far off, and in four salts with nearly degenerate d orbitals Fe's Mössbauer splittings were mostly 1.6 to 3 times too large."}, "notes": ["The gradients are for atoms at rest. Vzz is the tensor's principal value of largest size. A coupling is the size of eQVzz/h, for the isotope's tabulated quadrupole moment Q (Stone, IAEA, INDC(NDS)-0833, 2021).", "Spin–orbit coupling is left out, which can move the gradients at and beside Te. In our tests it moved some heavy elements' by next to nothing, and Bi's in Bi₂Se₃ by over half.", "The gradients are those of the magnetic state, whose order, uneven filling of the orbitals or slight distortion can give a site a gradient or an asymmetry that the structure's symmetry forbids. Where it makes a site's atoms differ, the largest is given. An NQR line leaves out the hyperfine field of that order, which would split it.", "The remaining notes are on the crystal's structure and ground state.", "r²SCAN+rVV10 can give a metal moments that are too large, or that the real one lacks, and can choose the wrong order."], "caution": "Some of these results are doubtful; see the notes after them.", "structure": {"cell": {"a": 6.022, "c": 11.95}, "sites": [["Cu", "4d", 0, 0.5, 0.25], ["Mn", "2a", 0, 0, 0], ["Ga", "2b", 0, 0, 0.5], ["Te", "8i", 0.2531, 0.2531, 0.1323]], "relaxed_in": "r²SCAN+rVV10", "starting_structure": "a calculated one from the Alexandria database"}, "values": {"sites": {"Cu": {"Vzz_1e21_V_per_m2": -0.2, "asymmetry": 0.0, "Vzz_axis": "along c", "isotope": "63Cu", "quadrupole_coupling_size_MHz": 1.05, "highest_NQR_line_MHz": 0.523}, "Mn": {"Vzz_1e21_V_per_m2": 0.72, "asymmetry": 0.0, "isotope": "55Mn", "quadrupole_coupling_size_MHz": 5.71, "highest_NQR_line_MHz": 1.71}, "Ga": {"Vzz_1e21_V_per_m2": -0.29, "asymmetry": 0.0, "isotope": "69Ga", "quadrupole_coupling_size_MHz": 1.19, "highest_NQR_line_MHz": 0.597}, "Te": {"Vzz_1e21_V_per_m2": 22.2, "asymmetry": 0.06}}}, "ground_state": {"method": "r²SCAN+rVV10", "program": "dft", "energy_above_hull_meV_per_atom": 29, "magnetic_order": "ferromagnetic"}, "notes_on_the_results": {"notes": ["At Cu, a coarser mesh of k-points changes the gradient by 12%.", "By Löwdin's projections, Cu's d orbitals hold 9.78 electrons, and dxy + dx²−y² − (dxz + dyz)/2 − dz² is −0.01, with z along the axis of Vzz. These counts move charge from anions to cations, so they compare only between sites with like neighbours, and to about 0.03 electron. A positive imbalance makes Vzz more positive, but uneven p orbitals, which aren't counted, often outweigh it.", "At Mn, Ga and Te, a coarser mesh of k-points may change the gradient by up to a quarter, or by 0.04 × 10²¹ V/m² where it is small."]}, "run_times": {"this_property": ["r²SCAN+rVV10 single point with electric field gradients, 2 runs (8 atoms, spin-polarised): 59 s (864 k-points) and 1.8 min (2,025 k-points) on 16 vCPUs (AMD EPYC).", "r²SCAN+rVV10 single point (8 atoms, 432 k-points, spin-polarised): 48 s on 16 vCPUs (AMD EPYC).", "Together these used 57 vCPU-minutes."]}}